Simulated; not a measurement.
{"formula": "Zr5O2", "space_group": "C2/c", "property": "optical response and colour of a metal", "method": {"name": "r²SCAN", "program": "dft", "known_error": "In our tests on 21 metals, its reflectance near 633 nm missed the measured one by 4 percentage points in the median, but by 19 to 28 in copper, TiN and AuAl₂, and in an earlier test by 38 in VN."}, "notes": ["The spectrum is that of independent particles, without local fields or spin–orbit coupling. The free electrons' damping isn't calculated, but taken as 0.1 eV. The transitions between bands are smeared by 0.1 eV, and their lifetimes, which would smooth peaks and dips, are left out.", "A reflectance is a flat surface's at normal incidence, and the colour is that of its mirror reflection in daylight. They and ε are means over polarisations. The film is free-standing and has that mean ε, and the sunlight is AM1.5G. The sphere is far smaller than the wavelength, and a value for a range is a mean over photon energy.", "The lowest plasmon is taken as the first energy at which ε₁ rises through zero with an ε₂ under 2, or under 5 if that zero is sharp. The strongest peak of energy loss can lie far higher. Over 8 eV ε₁ often grazes zero, so the plasmon can be many eV wide, and another zero could have counted. Its energy hasn't been tested against measurement."], "values": {"unscreened_plasma_energy_of_free_electrons_eV": 2.0, "least_unscreened_plasma_energy_over_polarisations_eV": 1.72, "polarisation_of_plasmon_and_onset": "in the direction in which the crystal conducts best", "lowest_plasmon_eV": 15.04, "interband_onset_eV": null, "reflectance_percent": {"450 nm": 49, "550 nm": 50, "633 nm": 50, "650 nm": 50}, "permittivity_at_633_nm": {"ε1": 5.4, "ε2": 19}, "interband_ε2": {"0.5 eV": 52, "0.75 eV": 43, "1 eV": 37, "1.25 eV": 27, "1.5 eV": 21, "2 eV": 19, "3 eV": 15, "5 eV": 8.5}, "colour_CIELAB": {"L*": 76, "a*": -1, "b*": 1, "C*": 2}, "sunlight_absorbed_by_an_opaque_piece_percent": 46, "daylight_through_a_10_nm_film_percent": 23, "width_of_hyperbolic_range_eV": 0.0, "absorption_of_a_small_sphere_in_water_um2_per_um3": {"400 to 700 nm": 14, "700 to 1350 nm": 5.0}, "mean_interband_ε2_from_800_to_2500_nm": 35}, "structure": {"cell": {"a": 14.263, "b": 5.661, "c": 6.132, "beta": 104.74}, "sites": [["Zr", "4e", 0, 0.0923, 0.25], ["Zr", "8f", 0.1028, 0.4201, 0.9547], ["Zr", "8f", 0.1999, 0.0812, 0.6495], ["O", "8f", 0.151, 0.2462, 0.2995]], "relaxed_in": "r²SCAN", "starting_structure": "a calculated one from the Open Quantum Materials Database"}, "ground_state": {"method": "r²SCAN", "program": "dft", "energy_above_hull_meV_per_atom": 6, "magnetic_order": "none"}, "notes_on_the_results": {"notes": ["The free electrons' plasma energy is 2.00 eV (2.4 at 37° from c, 1.8 along b and 1.7 at 51° from a). The plasmon is given for light polarised in the direction in which the crystal conducts best. That polarisation's ε₁ first rises through zero at 0.35 eV, but with an ε₂ of 96 that is too damped to count as a plasmon. The lowest zero that is sharp, or has little loss, is the plasmon at 15.04 eV.", "For light polarised in the direction in which the crystal conducts best, the ε₂ of the transitions between bands is already over 1 at 0.3 eV, the lowest energy that is looked at, so no onset is given. A clear window, in which it stays under 1 just above the plasmon, is looked for only where the plasmon lies under 5 eV.", "At 633 nm, depending on the polarisation, the reflectance runs from 48 to 51%, a contrast of 4 points by the unrounded values.", "The absorption of a small sphere of it in water has no strong, clear peak between 0.5 and 5 eV, but rises to 61 μm² per μm³ by 5 eV. The sphere's plasmon needs ε₁ near −3.5 and a small ε₂.", "From 2.47 eV to 3.63 eV, ε₁ is negative for one polarisation and positive for another, and that is the widest of several such stretches. But to count as hyperbolic it has to be larger in size than ε₂ in both, and no such range is 0.05 eV wide. Within that stretch it comes nearest at 3.24 eV, where ε is −2.4 + 13i at 35° from c and 1.9 + 14i at 50° from a."]}, "run_times": {"this_property": ["r²SCAN single point with independent-particle optics (14 atoms, 240 k-points, 121 empty bands): 25 min on 16 vCPUs (AMD EPYC)."]}}